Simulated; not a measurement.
{"formula": "Cs2BiWO4(PO4)", "space_group": "Ibca", "property": "lattice thermal conductivity", "of": {"temperature_K": 300}, "method": {"name": "the phonons' Boltzmann equation by relaxation times, with three-phonon and isotope scattering, and wave-like tunnelling between branches, on forces from r²SCAN", "program": "The DFT code and phono3py 4.13, with our own scripts for the force constants", "known_error": "In our tests near 300 K, some in PBEsol, crystals that were too anharmonic for this method or had imaginary modes came out at 0.3 to 4 times the measured value."}, "notes": ["Wavevectors q are in the reciprocal axes of the conventional cell.", "The vibrations are calculated without spin–orbit coupling, which can shift them with such heavy atoms.", "The remaining notes are on the crystal's structure and ground state.", "With spin–orbit coupling a gap in r²SCAN is usually too narrow, so it needn't be nearer the real one than the gap without."], "caution": "Some of these results are doubtful; see the notes after them.", "values": {"conductivity_W_per_m_K": null}, "structure": {"cell": {"a": 7.176, "b": 12.645, "c": 21.461}, "sites": [["Cs", "16f", 0.0309, 0.0852, 0.1592], ["Bi", "8d", 0.25, 0.335, 0], ["W", "8e", 0, 0.25, 0.3439], ["P", "8d", 0.25, 0.0736, 0], ["O", "16f", 0.0613, 0.1415, 0.7962], ["O", "16f", 0.0816, 0.1492, 0.0082], ["O", "16f", 0.199, 0.2162, 0.3906], ["O", "16f", 0.228, 0.0008, 0.5565]], "relaxed_in": "r²SCAN", "starting_structure": "a measured one from the Crystallography Open Database"}, "ground_state": {"method": "r²SCAN", "program": "dft", "energy_above_hull_meV_per_atom": 0, "magnetic_order": "none"}, "notes_on_the_results": {"notes": ["The conductivity isn't settled, since the fitted force constants give imaginary phonons, among them one of 5i cm⁻¹ at the zone-boundary point q = (0, 0, 1) (in the Brillouin zone of Ibca), moving the atoms mostly along b, with 35% of its kinetic energy on Cs, 26% on Bi, 21% on W and 14% on O, which may be the fit's error or a real instability.", "With the imaginary modes simply left out, phono3py gives 0.94 W/(m K) at 300 K, as a mean over directions, with principal values from 0.63 to 1.1. That is by relaxation times and tunnelling, and without four-phonon scattering. It may be far off, and counts as no value. In our test in DFT, five real crystals with modes of up to 110i cm⁻¹ came out at 0.3 to 1.9 times their measured conductivities.", "In its harmonic spectrum, by frozen waves, a mode at Γ or on the zone's boundary is too soft, beside the calculation's noise, to be sure of its frequency or that it's real.", "The remaining notes are on the crystal's structure and ground state.", "The ground state's band edges weren't searched for again with spin–orbit coupling, so its gap with that may be too wide.", "Without spin–orbit coupling, a wide gap in r²SCAN of an oxide of Bi is typically within about 10% of the measured edge of absorption."]}, "run_times": {"this_property": ["Drawing of randomly displaced supercells: 4 s on 4 vCPUs (Intel Xeon).", "r²SCAN single point, 40 runs: from 13 s (156 atoms, 1 k-point) to 2.8 min (260 atoms, 2 k-points) on 16 vCPUs, summing to 34 min.", "r²SCAN DFPT permittivity and Born charges with their ground state (52 atoms, 16 k-points, further k-points of its own for the field's response): 72 s on 16 vCPUs (Intel Xeon).", "phono3py, harmonic phonons, after a fit of force constants to given forces (52 atoms, 90 q-points): 7.4 min on 16 vCPUs (AMD EPYC).", "phono3py, phonon Boltzmann transport by relaxation times with three-phonon scattering, after a fit of force constants to given forces (52 atoms, 90 q-points): 14 min on 16 vCPUs (AMD EPYC).", "Together these used 15 vCPU-hours."]}}